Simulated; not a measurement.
{"formula": "CsH2F3", "space_group": "P2_12_12_1", "property": "effective masses", "method": {"name": "r²SCAN without spin–orbit coupling or phonons, as the bare bands' conductivity masses, averaged over each edge's carriers at 300 K", "program": "The DFT code and BoltzTraP2 26.3.1", "known_error": "We have no test on bands as narrow as its holes', whose masses depend strongly on the functional, and whose real carriers often hop as small polarons, while in our tests the electrons' masses of 12 semiconductors were 8% off HSE06's."}, "notes": ["A carrier's mass is the harmonic mean over directions.", "The distance to the next band is the least at one k-point, among the states within 0.1 eV of the edge.", "A density-of-states mass gives the effective density of states at 300 K, and can lie under the conductivity mass where a band isn't parabolic.", "Values are capped at 50 mₑ. A heavier mass is only rough, and the interpolation's noise can make it far too light.", "Coordinates of k are in the reciprocal axes of the conventional cell.", "The remaining notes are on the crystal's structure and ground state.", "The gap of a halide in r²SCAN is typically 25 to 35% too narrow, by our tests."], "structure": {"cell": {"a": 7.399, "b": 9.014, "c": 11.399}, "sites": [["Cs", "4a", 0.0182, 0.1446, 0.3898], ["Cs", "4a", 0.0228, 0.2159, 0.8407], ["H", "4a", 0.0229, 0.235, 0.1158], ["H", "4a", 0.038, 0.4105, 0.5589], ["H", "4a", 0.2034, 0.4795, 0.3811], ["H", "4a", 0.2122, 0.0036, 0.1281], ["F", "4a", 0.0643, 0.8725, 0.8896], ["F", "4a", 0.077, 0.8086, 0.4005], ["F", "4a", 0.1587, 0.1446, 0.1373], ["F", "4a", 0.1724, 0.4624, 0.4972], ["F", "4a", 0.236, 0.0993, 0.6257], ["F", "4a", 0.236, 0.4888, 0.2963]], "relaxed_in": "r²SCAN", "starting_structure": "a calculated one from the Materials Project"}, "values": {"electron_mass_mₑ": 0.52, "electron_masses_by_direction_mₑ": {"along b": 0.5, "along c": 0.52, "along a": 0.54}, "electron_density_of_states_mass_mₑ": 0.52, "effective_density_of_conduction_states_at_300_K_per_cm3": 9.3e+18, "conduction_bottom_at": "Γ", "distance_to_the_next_conduction_band_eV": 1.06, "hole_mass_mₑ": 36, "hole_masses_by_direction_mₑ": {"along a": 29, "along c": 33, "along b": "over 50"}, "hole_density_of_states_mass_mₑ": 22, "effective_density_of_valence_states_at_300_K_per_cm3": 2.5e+21, "valence_top_at": "near k = (0.25, 0, 0)", "distance_to_the_next_valence_band_eV": 0.0}, "ground_state": {"method": "r²SCAN", "program": "dft", "energy_above_hull_meV_per_atom": 0, "magnetic_order": "none"}, "notes_on_the_results": {"notes": ["Holes, whose edge lies at a point near k = (0.25, 0, 0): 29.4 mₑ along a, 33.2 along c and 55 along b, with a harmonic mean of 36.5. Their density-of-states mass, with all bands and valleys, is 21.7 mₑ. At the edge's own wavevector, the next band lies 0.04 eV lower. Among the states within 0.1 eV of the edge, that vertical distance falls to zero."]}, "run_times": {"this_property": ["r²SCAN single point with band energies, 6 runs (48 atoms, 18 k-points): from 14 s (bands at 1 k-point) to 3.1 min (bands at 320 k-points) on 16 vCPUs (AMD EPYC), summing to 9.4 min.", "BoltzTraP2, band interpolation and Boltzmann transport (48 atoms, 25 bands, 216 irreducible k-points): 7 s on 4 vCPUs (AMD EPYC).", "Together these used 2.5 vCPU-hours."]}}